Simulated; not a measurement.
{"property": "hyperfine couplings of a paramagnetic defect, as ESR and ENDOR would see them", "host": "rutile GeO₂", "formula": "GeO2", "defect": "N on a site of O next to a vacancy of O", "symbol": "N_O–v_O", "charge": 2, "spin_S": "1/2", "method": "Every coupling is calculated by DFT, and not measured, in the plane-wave PAW program VASP 6.6.1 (a patched build), with the tensors as in Szász, Hornos, Marsman and Gali (Phys. Rev. B 88, 075202). Each is under its method's name: the screened hybrid HSE06; DD-PBE0, an unscreened hybrid with a share of 1/ε∞ = 0.249 of exact exchange (with ε∞ from r²SCAN in our DFT code); the meta-GGA r²SCAN; or the GGA PBEsol. With less exact exchange a trapped carrier tends to spread further. The cell has 144 sites, on r²SCAN's lattice from our DFT code, with the Γ point alone, a cutoff of 400 eV and the PAW files Ge_d_GW, N and O. The starting structure and the spin came from an earlier search over sites, shapes and spins, in r²SCAN and HSE06 in our DFT code. HSE06 relaxed it at that spin, aiming at forces under 0.05 eV/Å. Each method was then made self-consistent at that one structure and spin, from HSE06's orbitals. The contact term includes VASP's perturbative term for the core's polarisation at N and O, which VASP finds with a GGA's potential in every method. It leaves out the frozen core's polarisation at Ge. The calculation is scalar-relativistic, with no spin–orbit coupling, and so has no g shift and no orbital term. It has no vibrations either. Nuclear spins, moments and abundances are from EasySpin's table, after Stone (IAEA INDC(NDS)-0658 and 0650).", "lab_check": "For nuclei other than transition-metal guests' own, the method passed its check against 73 measured couplings of 45 centres: HSE06's median error in a coupling's size was 7%, with 65 within 30%. DD-PBE0's was 7%, r²SCAN's 10% and PBEsol's 19%. HSE06's median error in 16 measured quadrupole couplings' sizes was 8%, and 58 of 71 centres had the point group of their source's model. Signs weren't checked, and many of the measured values were read from abstracts or from others' tables. Another 8 measured centres have no finished calculation.", "known_error": "In tests in HSE06 on a few centres, the largest coupling of the atom with the most spin changed by up to 7% in a cell twice as large (5 centres, in SiC, AlN, Si₃N₄ and HfO₂), by up to 3% with a higher cutoff and finer grids (9 centres), and by under 1% when relaxed further (10). In the first two of those tests, weaker couplings changed by up to 11% and 6%. All of those were at the Γ point. For five more centres in smaller cells of InGaZnO₄, In₂O₃ and ZnO, three of them at a mean-value point, the higher cutoff and finer grids changed none by over 4%. In narrower gaps the spin reaches further, and the errors are larger: for Se⁺ in Si, in PBEsol, 512 sites on a mesh changed the nearest Si's coupling by about 20%, and a weaker one by over a factor of two. Each PAW file was tested on a few small radicals or free ions, against all-electron X2C in PySCF in the same functional, with the coupling's operator by our own code. Each isotope below has VASP's error in a for the worst test with s-like spin, and for the worst with pure p or d spin, whose a comes from polarisation alone, where there was such a test. Those errors are percentages of the all-electron HSE06 value, and a positive one lies on the side away from zero. With p or d spin, much of r²SCAN's and PBEsol's difference from HSE06 in a is this error in the core's treatment, so b and the atoms' spins compare the functionals more fairly. The field gradients weren't tested in that way. Quadrupole couplings of B, Zn, Ga, Ge and In may be somewhat off. Searching 61 defects again, with three times the random moves, found a lower state at 7 of their 183 stable charges (4%).", "definitions": "Couplings are for H = S·A·I, with the state's whole spin S, and include the sign of the isotope's magnetic moment. The isotropic part a is the contact term. The axial part b is half of the dipolar principal value of largest size, so an axial tensor has a + 2b along its axis and a − b across it. At g = 2, 28.0 MHz splits a line by 1 mT. Vzz is the electric field gradient's principal value of largest size, and η is |Vxx − Vyy|/|Vzz|. In the methods other than HSE06, b and Vzz are from the principal values whose axes lie nearest to HSE06's. An atom's spin is the net spin, in electrons, of all the space that is nearer to it than to any other atom, so a vacancy's is shared among its neighbours. The parts by angular momentum are those within its PAW sphere, which misses much of a diffuse orbital and can take in some of a neighbour's. Places are in Å from the defect's middle. They and the axes are in the Cartesian frame of the primitive cell below. A small v is a vacancy.", "structure_in_HSE06": {"in_words": "One N lies on a 3-fold site of O, with 3 Ge at 1.86 to 2.11 Å. A 3-fold site of O is empty, 2.25 Å from the N.", "atoms_as_element_x_y_z_spin": ["N 0.79 -0.79 0.00 0.89", "Ge 0.16 -0.16 1.63 -0.01", "Ge 0.16 -0.16 -1.63 -0.01", "Ge 2.29 -2.29 0.00 -0.01", "Ge -2.33 2.33 0.00 0.00", "O 1.36 1.28 1.43 0.02", "O -1.28 -1.36 -1.43 0.02", "O 1.36 1.28 -1.43 0.02", "O -1.28 -1.36 1.43 0.02", "O -1.26 2.93 1.38 0.00", "O -2.93 1.26 1.38 0.00", "O -2.93 1.26 -1.39 0.00", "O -1.26 2.93 -1.39 0.00"]}, "spin_on_all_atoms_by_element": {"HSE06": {"Ge": -0.03, "N": 0.89, "O": 0.13}, "DD-PBE0": {"Ge": -0.03, "N": 0.9, "O": 0.13}, "r²SCAN": {"Ge": -0.03, "N": 0.87, "O": 0.16}, "PBEsol": {"Ge": -0.02, "N": 0.76, "O": 0.26}}, "isotopes": {"¹⁴N": {"I": "1", "γ/2π_MHz/T": 3.078, "Q_barn": 0.02044, "natural_abundance_percent": 99.632, "tests_on_radicals": {"with s-like spin": {"all_electron_a_in_HSE06_MHz": 127, "VASP's_error_percent": {"HSE06": 2, "r²SCAN": 13, "PBEsol": 5}}, "with pure p spin": {"all_electron_a_in_HSE06_MHz": 26.2, "VASP's_error_percent": {"HSE06": 6, "r²SCAN": 67, "PBEsol": 22}}, "VASP's_error_in_b_in_HSE06_percent": 3}}, "⁷³Ge": {"I": "9/2", "γ/2π_MHz/T": -1.49, "Q_barn": -0.19, "natural_abundance_percent": 7.73, "tests_on_radicals": {"with s-like spin": {"all_electron_a_in_HSE06_MHz": -209, "VASP's_error_percent": {"HSE06": -3, "r²SCAN": -4, "PBEsol": 0}}, "with pure p spin": {"all_electron_a_in_HSE06_MHz": -60.2, "VASP's_error_percent": {"HSE06": -12, "r²SCAN": -18, "PBEsol": 1}}, "VASP's_error_in_b_in_HSE06_percent": -1}}, "¹⁷O": {"I": "5/2", "γ/2π_MHz/T": -5.774, "Q_barn": -0.0256, "natural_abundance_percent": 0.038, "tests_on_radicals": {"with s-like spin": {"all_electron_a_in_HSE06_MHz": -275, "VASP's_error_percent": {"HSE06": 3, "r²SCAN": 15, "PBEsol": 6}}, "with pure p spin": {"all_electron_a_in_HSE06_MHz": -58.8, "VASP's_error_percent": {"HSE06": 5, "r²SCAN": 69, "PBEsol": 19}}, "VASP's_error_in_b_in_HSE06_percent": 2}}}, "about_the_shells": "No symmetry was imposed on the runs. The approximate point group has those of the crystal's operations that keep the nearby atoms within 0.07 Å (0.2 Å in a flexible network, if its bonds match), and the main spins and their couplings within 15%, in HSE06 or on a mesh if one was run. Spins and tensors are averaged over it, since the supercell and its k-point often have less symmetry than the defect. Where they split like nuclei by more than that, the group found is too low. A shell is the nuclei of one element that lie about as far from the defect's middle and whose principal values match within about 5% of the largest, by symmetry or by chance. Its values are their mean, and its place, neighbours and axis are those of one of them. Only the defect's own atoms, those with the most spin and the most strongly coupled are given, and none that lies nearly as close to the defect's image in the next cell. The values are for one frozen structure, whose spin can be gathered on fewer atoms than ESR finds. A real centre that hops or tunnels between like distortions shows their average, and one on another of the host's sites may differ.", "approximate_point_group": "C2v", "shells": [{"nucleus": "¹⁴N", "count": 1, "role": "the defect's own and the one with the most spin in HSE06", "place_Å": "0.79 -0.79 0.00", "neighbours": "3 Ge at 1.86 to 2.11 Å", "spin_on_each_atom": {"HSE06": 0.894, "DD-PBE0": 0.895, "r²SCAN": 0.87, "PBEsol": 0.762}, "spin_in_its_sphere_in_HSE06": {"s": 0.025, "p": 0.599}, "isotropic_a_MHz": {"HSE06": 36.9, "DD-PBE0": 36.6, "r²SCAN": 63.8, "PBEsol": 24.3}, "core's_part_of_a_in_HSE06_MHz": -44.7, "axial_b_MHz": {"HSE06": 43.1, "DD-PBE0": 43.2, "r²SCAN": 42.6, "PBEsol": 36.6}, "principal_values_in_HSE06_MHz": [123, -6.69, -5.82], "axis_of_b_in_HSE06": "0.71 0.71 0.00", "quadrupole_coupling_eQVzz/h_MHz": {"HSE06": 2.85, "DD-PBE0": 2.86, "r²SCAN": 2.56, "PBEsol": 1.6}, "η_in_HSE06": 0.03}, {"nucleus": "⁷³Ge", "count": 2, "place_Å": "0.16 -0.16 -1.63", "from_the_nearest_atom_with_the_most_spin_Å": 1.86, "neighbours": "4 O at 1.76 to 1.88 Å and 1 N at 1.86 Å", "spin_on_each_atom": {"HSE06": -0.011, "DD-PBE0": -0.011, "r²SCAN": -0.013, "PBEsol": -0.009}, "spin_in_its_sphere_in_HSE06": {"s": -0.007, "p": -0.012, "d": 0.002}, "isotropic_a_MHz": {"HSE06": 22.4, "DD-PBE0": 22.3, "r²SCAN": 21.1, "PBEsol": 20.0}, "axial_b_MHz": {"HSE06": 0.49, "DD-PBE0": 0.49, "r²SCAN": 0.54, "PBEsol": 0.36}, "principal_values_in_HSE06_MHz": [23.4, 22.1, 21.8], "axis_of_b_in_HSE06": "0.11 -0.11 0.99", "quadrupole_coupling_eQVzz/h_MHz": {"HSE06": 44.4, "DD-PBE0": 44.4, "r²SCAN": 42.4, "PBEsol": 42.4}, "η_in_HSE06": 0.44}, {"nucleus": "¹⁷O", "count": 4, "place_Å": "-1.28 -1.36 -1.43", "from_the_nearest_atom_with_the_most_spin_Å": 2.58, "neighbours": "3 Ge at 1.88 to 1.92 Å", "spin_on_each_atom": {"HSE06": 0.023, "DD-PBE0": 0.023, "r²SCAN": 0.026, "PBEsol": 0.035}, "spin_in_its_sphere_in_HSE06": {"s": 0.001, "p": 0.02}, "isotropic_a_MHz": {"HSE06": -7.27, "DD-PBE0": -7.26, "r²SCAN": -7.84, "PBEsol": -4.97}, "core's_part_of_a_in_HSE06_MHz": 3.28, "axial_b_MHz": {"HSE06": -4.85, "DD-PBE0": -4.84, "r²SCAN": -5.51, "PBEsol": -6.51}, "principal_values_in_HSE06_MHz": [-17.0, -2.85, -1.98], "axis_of_b_in_HSE06": "0.87 -0.01 0.49", "quadrupole_coupling_eQVzz/h_MHz": {"HSE06": 7.69, "DD-PBE0": 7.68, "r²SCAN": 7.46, "PBEsol": 7.26}, "η_in_HSE06": 0.28}, {"nucleus": "⁷³Ge", "count": 1, "place_Å": "2.29 -2.29 0.00", "from_the_nearest_atom_with_the_most_spin_Å": 2.11, "neighbours": "5 O at 1.85 to 1.87 Å and 1 N at 2.11 Å", "spin_on_each_atom": {"HSE06": -0.006, "DD-PBE0": -0.006, "r²SCAN": -0.007, "PBEsol": -0.005}, "spin_in_its_sphere_in_HSE06": {"s": -0.002, "p": -0.006, "d": -0.001}, "isotropic_a_MHz": {"HSE06": 6.63, "DD-PBE0": 6.56, "r²SCAN": 5.88, "PBEsol": 6.54}, "axial_b_MHz": {"HSE06": 0.28, "DD-PBE0": 0.28, "r²SCAN": 0.33, "PBEsol": 0.21}, "principal_values_in_HSE06_MHz": [7.19, 6.38, 6.31], "axis_of_b_in_HSE06": "0.71 -0.71 0.00", "quadrupole_coupling_eQVzz/h_MHz": {"HSE06": 20.6, "DD-PBE0": 20.6, "r²SCAN": 18.8, "PBEsol": 17.8}, "η_in_HSE06": 0.89}, {"nucleus": "¹⁷O", "count": 4, "place_Å": "1.39 -3.08 -1.44", "from_the_nearest_atom_with_the_most_spin_Å": 2.77, "neighbours": "3 Ge at 1.87 to 1.93 Å", "spin_on_each_atom": {"HSE06": 0.007, "DD-PBE0": 0.007, "r²SCAN": 0.009, "PBEsol": 0.015}, "spin_in_its_sphere_in_HSE06": {"p": 0.006}, "isotropic_a_MHz": {"HSE06": -0.66, "DD-PBE0": -0.65, "r²SCAN": -0.88, "PBEsol": -0.51}, "core's_part_of_a_in_HSE06_MHz": 1.04, "axial_b_MHz": {"HSE06": -1.74, "DD-PBE0": -1.73, "r²SCAN": -2.11, "PBEsol": -3.02}, "principal_values_in_HSE06_MHz": [-4.14, 1.21, 0.95], "axis_of_b_in_HSE06": "-0.45 0.77 0.44", "quadrupole_coupling_eQVzz/h_MHz": {"HSE06": 7.62, "DD-PBE0": 7.61, "r²SCAN": 7.41, "PBEsol": 7.26}, "η_in_HSE06": 0.04}, {"nucleus": "¹⁷O", "count": 4, "place_Å": "0.90 3.48 2.86", "from_the_nearest_atom_with_the_most_spin_Å": 5.15, "neighbours": "3 Ge at 1.87 to 1.90 Å", "spin_on_each_atom": {"HSE06": 0.002, "DD-PBE0": 0.002, "r²SCAN": 0.002, "PBEsol": 0.004}, "spin_in_its_sphere_in_HSE06": {"p": 0.001}, "isotropic_a_MHz": {"HSE06": -0.54, "DD-PBE0": -0.54, "r²SCAN": -0.79, "PBEsol": -0.64}, "core's_part_of_a_in_HSE06_MHz": 0.24, "axial_b_MHz": {"HSE06": -0.38, "DD-PBE0": -0.38, "r²SCAN": -0.5, "PBEsol": -0.83}, "principal_values_in_HSE06_MHz": [-1.3, -0.18, -0.14], "axis_of_b_in_HSE06": "-0.15 0.89 0.44", "quadrupole_coupling_eQVzz/h_MHz": {"HSE06": 8.03, "DD-PBE0": 8.02, "r²SCAN": 7.85, "PBEsol": 7.78}, "η_in_HSE06": 0.11}, {"nucleus": "¹⁷O", "count": 2, "place_Å": "-0.79 -3.59 0.00", "from_the_nearest_atom_with_the_most_spin_Å": 3.21, "neighbours": "3 Ge at 1.88 to 1.90 Å", "spin_on_each_atom": {"HSE06": 0.002, "DD-PBE0": 0.002, "r²SCAN": 0.002, "PBEsol": 0.001}, "spin_in_its_sphere_in_HSE06": {"p": 0.001}, "isotropic_a_MHz": {"HSE06": 0.53, "DD-PBE0": 0.54, "r²SCAN": 0.62, "PBEsol": 0.63}, "core's_part_of_a_in_HSE06_MHz": 0.22, "axial_b_MHz": {"HSE06": -0.61, "DD-PBE0": -0.61, "r²SCAN": -0.61, "PBEsol": -0.31}, "principal_values_in_HSE06_MHz": [1.15, 1.12, -0.69], "axis_of_b_in_HSE06": "0.65 0.76 0.00", "quadrupole_coupling_eQVzz/h_MHz": {"HSE06": 7.95, "DD-PBE0": 7.94, "r²SCAN": 7.79, "PBEsol": 7.81}, "η_in_HSE06": 0.13}, {"nucleus": "¹⁷O", "count": 2, "place_Å": "0.95 -0.95 2.99", "from_the_nearest_atom_with_the_most_spin_Å": 2.99, "neighbours": "3 Ge at 1.76 to 1.90 Å", "spin_on_each_atom": {"HSE06": -0.002, "DD-PBE0": -0.002, "r²SCAN": -0.002, "PBEsol": -0.001}, "spin_in_its_sphere_in_HSE06": {"p": -0.002}, "isotropic_a_MHz": {"HSE06": 0.96, "DD-PBE0": 0.96, "r²SCAN": 1.06, "PBEsol": 0.76}, "core's_part_of_a_in_HSE06_MHz": -0.29, "axial_b_MHz": {"HSE06": -0.14, "DD-PBE0": -0.14, "r²SCAN": -0.12, "PBEsol": -0.03}, "principal_values_in_HSE06_MHz": [1.11, 1.1, 0.68], "axis_of_b_in_HSE06": "-0.27 0.27 0.92", "quadrupole_coupling_eQVzz/h_MHz": {"HSE06": 7.77, "DD-PBE0": 7.76, "r²SCAN": 7.57, "PBEsol": 7.52}, "η_in_HSE06": 0.09}], "agreement_between_methods": {"about": "Each is against HSE06. The overlap is 1 − Σ|s − s′|/Σ(|s| + |s′|) over all atoms, and is 1 where their spins are the same. The counts and the mean are over the shells above that have a principal value of 5 MHz or more in HSE06, and the mean is of the changes' sizes, in the principal value whose axis lies nearest to that of HSE06's largest. DD-PBE0 has nearly HSE06's share of exact exchange in this host, so their agreement is little test.", "DD-PBE0": {"overlap_of_the_atoms'_spins": 1.0, "shells_with_the_same_sign_of_a": "4 of 4", "same_strongest_shell": true, "mean_change_in_the_largest_principal_value_percent": 0}, "r²SCAN": {"overlap_of_the_atoms'_spins": 0.97, "shells_with_the_same_sign_of_a": "4 of 4", "same_strongest_shell": true, "mean_change_in_the_largest_principal_value_percent": 12}, "PBEsol": {"overlap_of_the_atoms'_spins": 0.87, "shells_with_the_same_sign_of_a": "4 of 4", "same_strongest_shell": true, "mean_change_in_the_largest_principal_value_percent": 10}}, "host_crystal": {"space_group": "P4_2/mnm", "primitive_cell_Å": ["0.0000 0.0000 2.8701", "4.4116 0.0000 0.0000", "0.0000 4.4116 0.0000"], "supercell_matrix": [[3, 0, 2], [-3, 2, 0], [-3, 0, 2]], "nearest_image_Å": 12.3}, "run_times": ["a rough start in PBEsol or PBEsol+U, an HSE06 relaxation, and the couplings in HSE06 and then in the three other methods, in VASP (143 atoms): 6,602 s on 16 vCPUs (AMD EPYC)."]}